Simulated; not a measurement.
{"formula": "CaFeSi2O6", "space_group": "C2/c", "property": "relaxed structure and ground state", "method": {"name": "vdW-DF3-opt2", "program": "VASP 6.6.1", "in_general": "The crystal is relaxed with density functional theory in VASP, a plane-wave PAW code, using vdW-DF3-opt2, a nonlocal van der Waals functional, with spin. DFT starts from a learned potential's guess (PET-MAD or PET-OMat) where that lies near the starting structure, and from the starting structure too where the guess goes far. A few collinear magnetic orders are tried wherever a moment survives, and the relaxation keeps the starting symmetry unless such an order lowers it. All this is at 0 K, for perfectly ordered crystals, without zero-point energy, spin–orbit coupling or a Hubbard U. VASP gives the energies, forces and stresses, and our own optimiser moves the atoms and the cell, with the stress corrected for the finite cutoff.", "caveats": ["This functional's exchange is a GGA's, which makes a magnetic insulator's gap far too narrow, or closes it. In our test rev-vdW-DF2 gave NiCl₂ 1.0 eV, where HSE06 gave 4.2."]}, "notes": ["This functional's exchange is a GGA's, which makes a magnetic insulator's gap far too narrow, or closes it. In our test rev-vdW-DF2 gave NiCl₂ 1.0 eV, where HSE06 gave 4.2."], "caution": "Some of these results are doubtful; see the notes after them.", "values": {"volume_Å3_per_atom": 11.11, "density_g_per_cm3": 3.71, "formation_energy_eV_per_atom": -2.678, "band_gap_eV": 0.25, "least_direct_gap_eV": 0.25, "magnetic_order": "ferromagnetic", "net_spin_moment_μB_per_formula_unit": 4.0, "largest_atomic_spin_moment_μB": 3.39}, "structure": {"cell": {"a": 9.949, "b": 8.848, "c": 5.19, "beta": 103.5}, "sites": [["Ca", "4e", 0, 0.1954, 0.25], ["Fe", "4e", 0, 0.5807, 0.25], ["Si", "8f", 0.2106, 0.0971, 0.7678], ["O", "8f", 0.1224, 0.4043, 0.1545], ["O", "8f", 0.1341, 0.253, 0.669], ["O", "8f", 0.1479, 0.025, 0.0157]], "relaxed_in": "vdW-DF3-opt2", "starting_structure": "a measured one from the Crystallography Open Database", "before_relaxation": {"space_group": "C2/c", "cell": {"a": 9.845, "b": 9.029, "c": 5.245, "beta": 104.78}, "sites": [["Ca", "4e", 0, 0.1997, 0.25], ["Fe", "4e", 0, 0.5925, 0.25], ["Si", "8f", 0.2122, 0.0924, 0.7675], ["O", "8f", 0.1196, 0.4099, 0.1523], ["O", "8f", 0.1372, 0.2464, 0.6768], ["O", "8f", 0.1499, 0.0197, 0.0074]]}}, "measured": ["Measured at 298 K: a = 9.845 Å, b = 9.029 Å, c = 5.245 Å and β = 104.78° (Redhammer, American Mineralogist, 2006; COD 9010072). The relaxed volume is 1.4% smaller. In the measured cell, the relaxed fractional coordinates put every atom within 0.11 Å of its measured place."], "notes_on_the_results": {"notes": ["Relaxed CaFeSi₂O₆: space group C2/c, 20 atoms in the primitive cell, 11.11 Å³ per atom, 3.71 g/cm³", "Neighbours: Ca has 8 O (4 at 2.33, 2 at 2.60 and 2 at 2.63 Å). Fe has 6 O (2 at 2.09, 2 at 2.11 and 2 at 2.17 Å) [FeO₆ octahedron, angles 85 to 93°]. Si has 4 O at 1.60 to 1.70 Å [SiO₄ tetrahedron, angles 102 to 118°]. O1 has 1 Si at 1.62 Å, 2 Fe at 2.11 and 2.17 Å and 1 Ca at 2.33 Å. O2 has 1 Si at 1.60 Å, 1 Fe at 2.09 Å and 1 Ca at 2.33 Å. O3 has 2 Si at 1.68 and 1.70 Å (134° apart) and 2 Ca at 2.60 and 2.63 Å. The shortest Fe–Fe distance is 2.96 Å, Si–Si 3.11 Å, Ca–Si 3.12 Å, Ca–Fe 3.26 Å and Fe–Si 3.30 Å.", "Formation energy: −2.678 eV per atom, from fcc Ca (space group Fm-3m), ferromagnetic bcc Fe (space group Im-3m), Si (space group Fd-3m) and O₂ molecules.", "Magnetism: undecided, since the lowest states are too close to rank with confidence. One has opposed spins and no net moment, and the results here are for another, which is ferromagnetic, with a net moment of 4.00 μB per formula unit (μ₀M = 0.420 T). The moments within atomic spheres, whose radii are about 0.4 of each atom's shortest bond and so grow with it, are Fe 3.39, O1 0.08, O2 0.05 μB.", "No state is clearly lower than this one, of those found from 12 collinear starts. On the structure relaxed from parallel spins, rougher runs with fewer k-points give the states these energies in meV per Fe, by the share of Fe–Fe pairs that are opposed: none at 2.96 Å and all at 5.87 Å, −1.7; parallel, 0; none at 2.96 Å and half at 5.87 Å, +1.1; 1/4 at 2.96 Å and 3/4 at 5.87 Å, +64; all at 2.96 Å and all at 5.87 Å, +211. With the full k-points, and relaxed only where that promised a gain, the best other state lies 3.3 meV per Fe lower. That is within these runs' error, and here parallel spins are shown. The list leaves out further states, from +103 up.", "Band gap (vdW-DF3-opt2): 0.25 eV, direct, at the zone-boundary point k = (1, 0, 0). Both edges belong to the minority spin. Here k is in the reciprocal axes of the conventional cell."]}, "run_times": {"this_calculation": ["VASP, vdW-DF3-opt2 single point, 21 runs: from 64 s (20 atoms, 48 k-points, light settings) to 22 min (80 atoms, 15 k-points, spin-polarised, light settings) on 32 vCPUs, summing to 1.9 h.", "The learned potential PET-OMat, finite-difference Hessian to precondition DFT's relaxation, 2 runs: 11 s (20 atoms) and 17 s (40 atoms) on 4 vCPUs (AMD EPYC).", "VASP, vdW-DF3-opt2 relaxation, 2 runs (spin-polarised, 6 steps): 22 min (20 atoms, 90 k-points) and 34 min (40 atoms, 24 k-points) on 32 vCPUs (AMD EPYC).", "VASP, vdW-DF3-opt2 single point with band energies (20 atoms, 108 k-points, bands at 201 k-points, spin-polarised): 12 min on 32 vCPUs (AMD EPYC).", "Together these used 96 vCPU-hours."]}}